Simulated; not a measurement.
{"material": "amorphous Ca₀.₆Sr₀.₄O₁ on GaN", "family": "amorphous insulators on GaN and silicon carbide", "design": {"channel": "GaN", "host": "Ca", "guest": "Sr", "share": 0.4, "nitrogen": 0}, "what": "one cell of amorphous Ca₀.₆Sr₀.₄O₁", "formula": "Ca33Sr22O55", "method": "Quenched from the melt with the learned potential PET-MAD, which also gave the vibrations, and relaxed with its cell in r²SCAN (our DFT code). The gap with vibrations is from one snapshot, so its difference from the gap at rest is noisy. A gap is at Γ. It passes over one filled level for every 20 anions, and up to as many empty ones that are spread over fewer than ten atoms. Our DFT code is version 0.2.0, and VASP is version 6.6.1, in our patched build r10. PET-MAD gives forces in two ways, as the gradient of its energy and by a quicker direct prediction, which needn't agree with it. This cell was quenched with the gradient, and the glasses in the method's own check against measurements with the direct forces. The optical permittivity is from r²SCAN in VASP.", "check_against_measurements": {"summary": "Barriers for holes were compared with 18 photoemission values from three groups, mostly of simple oxides on GaN. A change of insulator within one group's values was 0.63 eV off, against 1.03 eV for predicting no change, but among the metal oxides alone it was hardly better than predicting no change. Barriers for electrons failed the same check (1.6 eV off, no better than no change), and oxynitrides, the interface's own dipole and the other properties are unchecked.", "properties": {"barrier for holes": {"bar": "missed, with an error in a change of 0.63 eV, where 0.5 was allowed and predicting no change gives 1.03", "least_change_taken_as_resolved": "0.65 eV"}}, "failed": {"barrier for electrons": "an error in a change of 1.63 eV, against a bar of 0.50 and 1.60 for predicting no change"}}, "known_limit": "Against 12 measured cases on GaN and SiC, ten of this method's conduction edges were within about 0.8 eV, as often high as low. MgO's was about 3 eV too low, and that of an oxide of Al and Ti 1.5 eV too high. So a change in the barrier for electrons between insulators was no better than predicting none.", "caveats": ["By our own rule, a cell is partly crystallised if its cations' strongest Bragg peak is over half a perfect crystal's. Glassy ones have 0.15 to 0.4 of it, and some lie between.", "The hybrid's gaps of these glasses can miss those of real films by about 2 eV either way. Silica's is 9.9 eV against a measured 8.9 (Afanas'ev and Stesmans, 2000), and MgO's barriers on GaN are 2.3 eV for holes and 0.1 for electrons, against a measured 1.2 and 2.8 (Supardan and colleagues, 2019)."], "quench_ps": 13.8, "partly_crystallised": false, "density_g_cm3": 3.659, "optical_permittivity_zz": 3.411, "gap_ev": {"r2scan": 2.776, "hse06": 3.706, "dielectric_dependent_pbe0": 4.792, "dielectric_dependent_pbe0_with_vibrations": 4.746}, "cations": {"Ca": {"anions_around": 4.939, "median_bond_angstrom": 2.331}, "Sr": {"anions_around": 5.5, "median_bond_angstrom": 2.523}}, "largest_force_left_ev_angstrom": 0.031, "structure_from_learned_potential": {"lattice_angstrom": [[12.328, 0.0, 0.0], [0.0, 12.328, 0.0], [0.0, 0.0, 12.328]], "sites_fractional": [["O", 0.5799, 0.5725, 0.8119], ["Ca", 0.7213, 0.4359, 0.121], ["O", 0.0471, 0.4993, 0.172], ["O", 0.3241, 0.4445, 0.9678], ["O", 0.543, 0.4961, 0.3061], ["Sr", 0.0263, 0.9391, 0.2617], ["Ca", 0.0673, 0.1595, 0.4538], ["Sr", 0.8071, 0.9255, 0.0503], ["Ca", 0.582, 0.6459, 0.1881], ["O", 0.4312, 0.2595, 0.2259], ["Ca", 0.6001, 0.2858, 0.6537], ["O", 0.3439, 0.6536, 0.7476], ["O", 0.9346, 0.4568, 0.4281], ["O", 0.1477, 0.6442, 0.9717], ["O", 0.6732, 0.7748, 0.087], ["Sr", 0.2629, 0.4754, 0.7779], ["Ca", 0.7795, 0.7747, 0.2642], ["O", 0.4463, 0.9662, 0.4068], ["Sr", 0.167, 0.4533, 0.4423], ["O", 0.4904, 0.2121, 0.9401], ["Ca", 0.6966, 0.1694, 0.9319], ["Ca", 0.0629, 0.8183, 0.0497], ["Ca", 0.3812, 0.8296, 0.271], ["O", 0.6896, 0.391, 0.543], ["O", 0.7493, 0.3362, 0.2781], ["O", 0.8235, 0.2639, 0.0382], ["Sr", 0.7113, 0.6773, 0.9208], ["Ca", 0.2005, 0.0197, 0.7702], ["O", 0.7032, 0.3387, 0.8094], ["O", 0.6195, 0.8448, 0.8508], ["Sr", 0.1793, 0.3065, 0.2322], ["Ca", 0.5508, 0.8883, 0.0166], ["O", 0.9835, 0.222, 0.3011], ["O", 0.4702, 0.2115, 0.5198], ["O", 0.9585, 0.2187, 0.5913], ["Sr", 0.7996, 0.965, 0.462], ["O", 0.1673, 0.8358, 0.6807], ["Ca", 0.3956, 0.5771, 0.3729], ["O", 0.0407, 0.4062, 0.8611], ["Sr", 0.9786, 0.6048, 0.8558], ["Ca", 0.464, 0.8169, 0.7672], ["O", 0.0868, 0.6376, 0.5121], ["O", 0.9892, 0.9878, 0.0777], ["Sr", 0.3642, 0.1379, 0.3602], ["Ca", 0.0845, 0.2724, 0.7322], ["Ca", 0.5354, 0.7904, 0.4764], ["Ca", 0.916, 0.6202, 0.1022], ["Ca", 0.5442, 0.4032, 0.8893], ["O", 0.3986, 0.6617, 0.1714], ["Sr", 0.4248, 0.6218, 0.9638], ["O", 0.8544, 0.7652, 0.4416], ["Ca", 0.9855, 0.5061, 0.596], ["O", 0.8307, 0.5252, 0.9771], ["Ca", 0.2911, 0.9198, 0.0486], ["Ca", 0.2154, 0.6372, 0.1639], ["O", 0.3378, 0.5104, 0.5333], ["O", 0.6117, 0.6368, 0.5595], ["Sr", 0.7069, 0.5364, 0.4092], ["Sr", 0.8009, 0.1531, 0.213], ["O", 0.4514, 0.3778, 0.727], ["Sr", 0.9707, 0.9206, 0.8375], ["Sr", 0.3222, 0.3115, 0.5889], ["Sr", 0.4487, 0.1315, 0.7634], ["Ca", 0.2502, 0.6701, 0.5826], ["Ca", 0.86, 0.3724, 0.8999], ["Sr", 0.5761, 0.3047, 0.3674], ["O", 0.911, 0.7645, 0.9449], ["O", 0.1678, 0.2614, 0.0492], ["O", 0.8765, 0.9294, 0.657], ["O", 0.812, 0.0416, 0.8749], ["Sr", 0.0231, 0.8329, 0.5546], ["O", 0.1035, 0.9786, 0.4472], ["Ca", 0.7095, 0.496, 0.7006], ["Ca", 0.2292, 0.7665, 0.8434], ["O", 0.2182, 0.251, 0.422], ["O", 0.9643, 0.7632, 0.2001], ["Sr", 0.9768, 0.6377, 0.3522], ["O", 0.7912, 0.5803, 0.2295], ["O", 0.3797, 0.9664, 0.6958], ["O", 0.1416, 0.4171, 0.6356], ["Sr", 0.8304, 0.2852, 0.4634], ["Ca", 0.6051, 0.9715, 0.2697], ["O", 0.0356, 0.1074, 0.8007], ["O", 0.5649, 0.5005, 0.0544], ["Ca", 0.1334, 0.446, 0.0133], ["O", 0.6535, 0.0588, 0.0899], ["Ca", 0.8788, 0.1127, 0.7108], ["O", 0.3516, 0.7483, 0.4497], ["O", 0.2076, 0.828, 0.1792], ["O", 0.1635, 0.918, 0.9171], ["O", 0.8058, 0.954, 0.2641], ["O", 0.5916, 0.7884, 0.309], ["Ca", 0.9232, 0.3922, 0.2573], ["Ca", 0.5605, 0.0536, 0.5301], ["Ca", 0.3082, 0.2657, 0.939], ["Ca", 0.4942, 0.1418, 0.1043], ["O", 0.2609, 0.2055, 0.7679], ["Ca", 0.4779, 0.5531, 0.6549], ["O", 0.6363, 0.1159, 0.6982], ["Sr", 0.2878, 0.923, 0.5263], ["O", 0.2694, 0.4854, 0.2704], ["O", 0.6474, 0.8965, 0.5722], ["Sr", 0.0096, 0.1553, 0.9946], ["Sr", 0.7666, 0.7424, 0.6135], ["Ca", 0.7032, 0.9572, 0.7442], ["O", 0.4359, 0.9727, 0.1505], ["O", 0.8617, 0.589, 0.7014], ["Ca", 0.4243, 0.4388, 0.1654], ["O", 0.3922, 0.8181, 0.9352], ["O", 0.6772, 0.1127, 0.3939]]}, "structure_after_r2scan": {"lattice_angstrom": [[12.394, 0.11, -0.115], [0.11, 12.309, -0.161], [-0.115, -0.161, 12.29]], "sites_fractional": [["O", 0.5783, 0.5736, 0.8131], ["Ca", 0.725, 0.4366, 0.122], ["O", 0.0421, 0.4909, 0.1737], ["O", 0.3226, 0.4463, 0.9731], ["O", 0.5439, 0.4981, 0.3056], ["Sr", 0.0174, 0.9435, 0.2651], ["Ca", 0.07, 0.1591, 0.4546], ["Sr", 0.8048, 0.9246, 0.0457], ["Ca", 0.5839, 0.6485, 0.1889], ["O", 0.4211, 0.2665, 0.2216], ["Ca", 0.6012, 0.2859, 0.6519], ["O", 0.3419, 0.6513, 0.752], ["O", 0.9422, 0.4483, 0.4247], ["O", 0.1439, 0.6456, 0.9744], ["O", 0.667, 0.7808, 0.0885], ["Sr", 0.2621, 0.4739, 0.7799], ["Ca", 0.7814, 0.7739, 0.2628], ["O", 0.4411, 0.9616, 0.4126], ["Sr", 0.1664, 0.4544, 0.4387], ["O", 0.4916, 0.2127, 0.9383], ["Ca", 0.6964, 0.1707, 0.93], ["Ca", 0.0615, 0.8177, 0.0526], ["Ca", 0.3822, 0.8302, 0.2733], ["O", 0.6862, 0.3895, 0.5405], ["O", 0.7486, 0.3391, 0.2807], ["O", 0.8239, 0.269, 0.0426], ["Sr", 0.7094, 0.6794, 0.9224], ["Ca", 0.2001, 0.0186, 0.7743], ["O", 0.7046, 0.3392, 0.8079], ["O", 0.6185, 0.8501, 0.8501], ["Sr", 0.218, 0.3101, 0.2267], ["Ca", 0.5489, 0.8962, 0.0139], ["O", 0.9626, 0.1986, 0.3126], ["O", 0.4705, 0.2113, 0.5178], ["O", 0.9591, 0.2167, 0.5937], ["Sr", 0.7994, 0.9665, 0.4609], ["O", 0.1666, 0.8346, 0.6841], ["Ca", 0.3967, 0.5775, 0.3767], ["O", 0.0387, 0.4068, 0.8607], ["Sr", 0.9749, 0.6043, 0.8557], ["Ca", 0.4606, 0.8167, 0.7708], ["O", 0.086, 0.6344, 0.5141], ["O", 0.9843, 0.9871, 0.0796], ["Sr", 0.3706, 0.1315, 0.3554], ["Ca", 0.0846, 0.2717, 0.7327], ["Ca", 0.5359, 0.7904, 0.4788], ["Ca", 0.9183, 0.615, 0.1045], ["Ca", 0.5481, 0.4046, 0.8874], ["O", 0.4006, 0.6604, 0.1707], ["Sr", 0.4258, 0.6236, 0.9629], ["O", 0.8568, 0.7664, 0.44], ["Ca", 0.9878, 0.5027, 0.5948], ["O", 0.831, 0.5276, 0.9728], ["Ca", 0.2894, 0.9259, 0.0531], ["Ca", 0.2185, 0.6431, 0.1633], ["O", 0.3366, 0.5092, 0.5328], ["O", 0.6122, 0.636, 0.5626], ["Sr", 0.7079, 0.5334, 0.4063], ["Sr", 0.7923, 0.1498, 0.2133], ["O", 0.4516, 0.3782, 0.7265], ["Sr", 0.9718, 0.921, 0.8384], ["Sr", 0.3214, 0.312, 0.5857], ["Sr", 0.4482, 0.1348, 0.7576], ["Ca", 0.2496, 0.6708, 0.5848], ["Ca", 0.8607, 0.3708, 0.9004], ["Sr", 0.5744, 0.3069, 0.3678], ["O", 0.9075, 0.7673, 0.944], ["O", 0.1707, 0.2588, 0.0472], ["O", 0.8772, 0.9292, 0.6563], ["O", 0.8138, 0.0437, 0.8739], ["Sr", 0.0238, 0.8333, 0.5534], ["O", 0.1033, 0.9776, 0.4514], ["Ca", 0.709, 0.4987, 0.6982], ["Ca", 0.2269, 0.7662, 0.8481], ["O", 0.2206, 0.248, 0.4139], ["O", 0.9693, 0.76, 0.2025], ["Sr", 0.975, 0.6305, 0.3505], ["O", 0.789, 0.5842, 0.2283], ["O", 0.3761, 0.9659, 0.7025], ["O", 0.143, 0.4124, 0.6333], ["Sr", 0.8336, 0.2855, 0.4626], ["Ca", 0.6068, 0.966, 0.2639], ["O", 0.0366, 0.1082, 0.8035], ["O", 0.5679, 0.5021, 0.0533], ["Ca", 0.131, 0.444, 0.0156], ["O", 0.6511, 0.0591, 0.0835], ["Ca", 0.8805, 0.1132, 0.7118], ["O", 0.3521, 0.7469, 0.4541], ["O", 0.2119, 0.8322, 0.1798], ["O", 0.1613, 0.9203, 0.9217], ["O", 0.8038, 0.9523, 0.2623], ["O", 0.5941, 0.7875, 0.3131], ["Ca", 0.9303, 0.3721, 0.2533], ["Ca", 0.5619, 0.0534, 0.5257], ["Ca", 0.3101, 0.2672, 0.9391], ["Ca", 0.4952, 0.1466, 0.1035], ["O", 0.2612, 0.2083, 0.766], ["Ca", 0.4762, 0.5525, 0.6557], ["O", 0.6355, 0.1157, 0.6964], ["Sr", 0.2862, 0.9228, 0.5286], ["O", 0.2717, 0.4925, 0.2695], ["O", 0.6516, 0.8983, 0.5678], ["Sr", 0.0107, 0.1529, 0.9985], ["Sr", 0.7703, 0.7433, 0.6092], ["Ca", 0.7034, 0.9576, 0.743], ["O", 0.4354, 0.9818, 0.1569], ["O", 0.8614, 0.588, 0.6964], ["Ca", 0.4286, 0.45, 0.1605], ["O", 0.3909, 0.8208, 0.9387], ["O", 0.665, 0.1096, 0.3842]]}, "run_times": ["r²SCAN and HSE06 on the channel's crystal in our DFT code (4 atoms): 11 s on 16 vCPUs (Intel Xeon).", "melt and quench of the insulator on the channel with PET-MAD, 10 runs (287 atoms): 620 to 2,067 s each on 16 vCPUs (AMD EPYC, Intel Xeon).", "r²SCAN relaxation of the stack in our DFT code, 10 runs (377 atoms): 573 to 1,447 s each on 16 vCPUs (AMD EPYC, Intel Xeon).", "melt, quench and vibrations of the glass with PET-MAD, on its energy's gradient, 6 runs (110 atoms): 2,946 to 3,278 s each on 4 vCPUs (AMD EPYC).", "r²SCAN relaxation of the glass in our DFT code, 6 runs (110 atoms): 135 to 673 s each on 16 vCPUs (AMD EPYC, Intel Xeon).", "levels of the glass in our DFT code, once with HSE06 and twice with dielectric-dependent PBE0, 6 runs (110 atoms): 306 to 727 s each on 16 vCPUs (AMD EPYC, Intel Xeon)."]}